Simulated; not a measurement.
{"formula": "Co2InGa", "space_group": "P4/mmm", "property": "relaxed structure and formation energy", "method": {"name": "r²SCAN", "program": "dft", "known_error": "On magnetic metals in our tests, it missed measured formation enthalpies by 0.08 eV per atom and volumes by 2% on average. Its competing phases and elements may have used any of our builds. Put on one zero, their energies agreed within 0.13 meV per atom in nine of ten, but about one magnetic run in fifty ended in another state."}, "notes": ["A learned potential took the relaxation's first steps, and DFT finished it. No distortion of lower symmetry was looked for, except any that an order of spins or orbitals brings, so the crystal may be unstable against one.", "The hull is built from a list of measured and predicted phases of these elements, in the same method. Most of those were relaxed by a learned potential and then loosely by DFT, which in a few left the potential's cell as it was.", "In our tests the cohesive energies of 22 transition metals missed by 0.4 eV per atom on average, and a compound carries its elements' errors in proportion.", "The states at the Fermi level are averaged over about 0.1 eV.", "Our list of phases has no other structure of this formula, so none was compared.", "r²SCAN puts the magnetic metals Cr, Fe and Co too low in energy beside many of their compounds, so one that has been made can seem unstable, most of all where that element is among its competing phases. In our tests, the formation energies of CoSb, Co₂P, Zr₂Co, HfCo₂, FeGe, FeSi and Cr₃Si lay about 0.1 to 0.2 eV per atom above measured ones, but those of Pt's alloys with Cr or Fe (CrPt₃, FePt, FePt₃ and Fe₃Pt) lay about as far below.", "r²SCAN can give a metal moments that are too large, or that the real one lacks, and can choose the wrong order."], "caution": "Some of these results are doubtful; see the notes after them.", "structure": {"cell": {"a": 2.983, "c": 6.074}, "sites": [["Co", "2g", 0, 0, 0.2788], ["In", "1c", 0.5, 0.5, 0], ["Ga", "1d", 0.5, 0.5, 0.5]], "relaxed_in": "r²SCAN", "before_relaxation": {"source": "a calculated one from the Alexandria database", "space_group": "P4/mmm", "cell": {"a": 2.922, "c": 6.369}, "sites": [["Co", "2g", 0, 0, 0.2809], ["In", "1c", 0.5, 0.5, 0], ["Ga", "1d", 0.5, 0.5, 0.5]]}}, "values": {"formation_energy_eV_per_atom": 0.023, "energy_above_hull_meV_per_atom": 121, "cohesive_energy_eV_per_atom": 3.65, "band_gap_eV": 0.0, "states_at_fermi_level_per_eV_per_atom": 0.43, "unenhanced_sommerfeld_coefficient_mJ_per_K2_per_mol_of_atoms": 1.01, "density_g_per_cm3": 9.29, "volume_Å3_per_atom": 13.51, "magnetic_order": "antiferromagnetic", "kind_of_order_is_decided_in_this_method": true, "net_moment_μB_per_formula_unit": 0.0, "dimensions_of_bonding": 3, "is_polar": false, "nearest_neighbours_Å": {"Co–Ga": 2.5, "Co–In": 2.7}, "neighbours": {"Co": "4 Ga at 2.50 Å, 5 Co (1 at 2.69 and 4 at 2.98 Å) and 4 In at 2.70 Å", "In": "8 Co at 2.70 Å, 4 In at 2.98 Å and 2 Ga at 3.04 Å", "Ga": "8 Co at 2.50 Å, 4 Ga at 2.98 Å and 2 In at 3.04 Å"}, "lowest_mixture_of_other_formulas": [{"formula": "CoGa", "space_group": "Pm-3m", "share_of_atoms": 0.5, "formation_energy_eV_per_atom": -0.189, "structure_is_from": "the Materials Project"}, {"formula": "CoIn3", "space_group": "P4_2/mnm", "share_of_atoms": 0.333, "formation_energy_eV_per_atom": -0.011, "structure_is_from": "the Materials Project"}, {"formula": "Co", "share_of_atoms": 0.167}], "energy_above_that_mixture_meV_per_atom": 121}, "notes_on_the_results": {"notes": ["The formation energy is relative to ferromagnetic fcc Co (lower in r²SCAN than its usual form), tetragonal In and α-Ga.", "The relaxed crystal is itself among the listed phases, one built by analogy with a form of Co₂GaAl.", "In its magnetic order, a distortion strains the crystal by up to 2.0%, which is averaged out in the structure that is given."]}, "run_times": {"relaxation_and_ground_state": ["The learned potential PET-OMat, first guess at the structure, which DFT may not use (4 atoms): 8 s on 4 vCPUs (AMD EPYC).", "r²SCAN single point, 15 runs: from 9 s to 31 s (both of those: 8 atoms, 288 k-points, spin-polarised, light settings) on 4 vCPUs (Intel Xeon), summing to 4.5 min.", "r²SCAN single point, 3 runs (spin-polarised): from 8 s (16 atoms, 144 k-points, light settings) to 12 s (8 atoms, 2,048 k-points) on 16 vCPUs (AMD EPYC), summing to 29 s.", "r²SCAN relaxation (4 atoms, 648 k-points, spin-polarised, 6 steps): 29 s on 4 vCPUs (Intel Xeon).", "r²SCAN relaxation, 4 runs (spin-polarised): from 12 s (8 atoms, 360 k-points, 7 steps) to 34 s (8 atoms, 2,048 k-points, 4 steps) on 16 vCPUs, summing to 76 s.", "r²SCAN single point with band energies (8 atoms, 2,048 k-points, bands at 328 k-points, spin-polarised): 18 s on 16 vCPUs (AMD EPYC).", "Together these used 53 vCPU-minutes."]}}